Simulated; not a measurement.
{"material": "amorphous SiO₂/largely crystalline HfO₂ with an oxide layer of 50% Ba and 50% Mg", "family": "dipole layers between amorphous silica and largely crystalline hafnia", "design": {"dopant": "Ba", "codopant": "Mg", "share": 50}, "added_cations_1e14_per_cm2": {"Ba": 3.63, "Mg": 3.63}, "method": "Learned potentials made this structure. NEP89 quenched the two films, and PET-MAD relaxed them, and then, with every mass set to 25 u, melted the middle of the stack at 5000 K, held it at 3200 K for 4.5 ps, cooled it to 1400 K in 9 ps and then to 100 K, and relaxed it. r²SCAN at 500 eV (PAW, Γ point, dipole correction) then relaxed it for up to 12 steps, towards 0.12 eV/Å. Atoms tagged 0 stayed where the potentials put them, and those tagged 2 moved as one body. The undoped stacks' and crystalline oxides' values were calculated beforehand in the DFT code, with the same PAW files. A threshold shift is the vacuum step of a blank, which is the same stack with a layer of HfO₂, less this stack's.", "check_against_measurements": "This method missed its check: for six elements, differences between mean shifts were 0.32 V off, where 0.25 was allowed and predicting no change gives 0.44. That supports a large change's direction, and not its size. The other quantities are unchecked. No measured shift was compared for Ba.", "limits": "There is no silicon channel, gate metal or fixed charge, and the layer was put at the interface by hand. The potentials have no explicit long-range electrostatics. PET-MAD's energies favour large dipoles more than r²SCAN's do, so it probably exaggerates differences between layers. The slab's free faces can set its gap. The melt's height is fixed by an assumed volume for each oxide, which the added thickness mostly repeats.", "note": "This is one small glass. Its step scatters from glass to glass by 0.6 to 1.2 V, depending on the layer, so only the mean of many is a prediction. A state's shares are as the DFT code divides it among the atoms, and another division would give other shares.", "zero_of_the_shifts": "The blank only adds HfO₂ to HfO₂, which should shift nothing, yet its vacuum step lies 0.26 ± 0.05 V from that of the stack with no layer, for an unknown cause. So the zero of these shifts is unsure by about that much, and those from the blank were mostly more negative than the measured ones.", "threshold_shift_of_all_cells_V": {"mean": -0.983, "standard_error": 0.074, "cells": 128, "mean_from_the_stack_with_no_layer": -0.718}, "r2SCAN": {"vacuum_step_hafnia_less_silica_eV": -0.018, "slab_gap_eV": 2.447, "highest_filled_state_shares": {"O": 0.94, "Si": 0.0, "Hf": 0.04, "Ba": 0.02, "Mg": 0.0}, "lowest_empty_state_shares": {"O": 0.49, "Si": 0.5, "Hf": 0.0, "Ba": 0.0, "Mg": 0.0}, "threshold_shift_V": -1.626, "largest_force_left_eV_per_angstrom": 0.285, "dopants": {"Ba": {"effective_coordination_number": 4.91, "oxygen_bond_angstrom": 2.696, "share_of_its_oxygens_on_Si": 0.68, "share_of_its_oxygens_on_Hf": 0.37}, "Mg": {"effective_coordination_number": 3.73, "oxygen_bond_angstrom": 1.954, "share_of_its_oxygens_on_Si": 0.64, "share_of_its_oxygens_on_Hf": 0.43}}, "Si_O_Si_bridges": 41, "oxygens_on_one_Si": 13, "O_O_bonds": 0}, "structure_from_the_learned_potentials": {"cell_angstrom": [10.5, 10.5, 29.0], "elements": "O O O O O O Si Si Si O O O Si O Si Si Si Si O O O O O Si O O O Si O O Si O O O Si O O O Si O O Si O O O O O Si Si O Si O O O O O Si O O Si O Si O Si Si Si O O Si O O O O Hf Hf O Hf Hf O O Hf O O O Hf O O O O O O O Hf O Hf O O O O O Hf Hf O O O Hf Hf Hf O Hf O Hf O O O Hf O Hf O O O O O Hf O O O O O Hf O O Hf O Hf O O O Hf O O Hf Hf O Ba Ba Mg Ba Mg O O O O Mg O Mg O Ba O O", "tags": "1100110000001101000110000111010110110110110000010000101110000101010101111222211212222121212221212122212221121111211212122121111222121111111122121111111111111111", "positions_angstrom": [[2.112, 6.866, 19.823], [4.527, 4.98, 11.34], [2.245, 6.961, 6.035], [9.739, 0.756, 5.248], [0.406, 1.452, 10.914], [7.395, 9.873, 9.868], [4.377, 3.445, 6.816], [8.325, 4.834, 6.597], [2.793, 5.748, 6.964], [3.972, 4.904, 6.184], [1.731, 2.239, 8.887], [9.006, 8.667, 5.576], [8.142, 6.874, 16.08], [9.228, 8.113, 15.872], [6.05, 4.673, 8.825], [9.09, 0.296, 13.303], [5.438, 9.182, 6.653], [8.047, 7.608, 6.373], [8.058, 1.578, 7.019], [3.058, 1.691, 11.062], [4.009, 7.504, 10.712], [2.16, 9.079, 7.786], [0.265, 2.458, 6.825], [9.608, 6.411, 8.608], [4.755, 3.789, 8.377], [6.637, 4.044, 10.205], [7.04, 7.087, 14.96], [0.474, 10.332, 11.269], [3.973, 8.956, 5.978], [6.689, 4.528, 12.845], [6.451, 1.424, 6.897], [8.754, 1.826, 13.325], [2.977, 3.932, 13.766], [10.213, 9.863, 7.456], [1.867, 4.556, 12.796], [1.509, 3.753, 11.322], [1.187, 9.284, 5.378], [5.793, 6.291, 9.17], [4.356, 1.103, 11.827], [9.506, 5.06, 7.71], [9.273, 6.131, 10.141], [3.915, 6.37, 11.999], [5.422, 9.258, 8.296], [1.712, 4.614, 7.435], [3.032, 2.526, 6.703], [6.487, 8.022, 6.246], [5.645, 2.652, 6.185], [4.429, 7.091, 9.254], [9.346, 2.083, 6.159], [3.34, 6.514, 8.276], [2.411, 8.58, 6.25], [6.914, 4.845, 7.444], [7.986, 9.816, 14.094], [8.411, 7.38, 7.982], [0.559, 9.467, 9.908], [9.448, 10.078, 11.877], [1.726, 2.336, 10.527], [0.404, 7.352, 8.379], [8.251, 6.157, 5.66], [1.647, 2.975, 7.458], [6.047, 0.08, 6.093], [9.112, 9.627, 15.363], [5.942, 1.275, 8.43], [5.763, 3.955, 11.669], [10.173, 9.781, 5.835], [6.016, 10.45, 9.417], [8.738, 3.546, 5.675], [5.017, 0.106, 10.683], [0.667, 8.96, 8.4], [5.372, 2.414, 11.92], [1.567, 10.007, 12.331], [4.782, 6.911, 13.203], [0.307, 6.538, 18.1], [2.068, 4.402, 22.219], [9.065, 4.396, 22.225], [0.316, 0.261, 21.928], [0.322, 6.986, 23.32], [7.317, 7.998, 19.615], [5.592, 9.332, 20.118], [7.32, 5.511, 21.94], [9.098, 0.177, 18.477], [7.32, 0.262, 21.934], [5.571, 5.842, 23.752], [0.301, 2.983, 21.736], [3.818, 1.733, 23.32], [9.0, 6.833, 19.801], [2.066, 0.593, 23.737], [2.386, 1.592, 19.229], [5.565, 3.03, 23.705], [2.307, 10.398, 16.01], [2.077, 8.286, 23.684], [3.836, 8.235, 21.732], [0.313, 1.734, 23.319], [0.26, 9.265, 18.077], [3.826, 6.988, 23.32], [3.792, 6.588, 17.974], [9.072, 8.283, 23.697], [8.823, 0.247, 16.423], [2.072, 5.846, 23.743], [2.06, 3.032, 23.686], [5.572, 9.648, 22.216], [0.353, 7.965, 19.616], [9.068, 0.588, 23.745], [3.821, 0.262, 21.926], [5.576, 8.284, 23.695], [7.344, 2.822, 19.634], [5.73, 0.127, 18.306], [5.571, 4.397, 22.228], [5.501, 0.68, 16.45], [3.836, 2.889, 19.664], [2.072, 4.098, 20.053], [5.477, 5.324, 18.063], [5.563, 0.588, 23.743], [7.434, 1.433, 18.183], [5.679, 6.835, 19.529], [7.316, 1.734, 23.327], [5.564, 4.19, 20.008], [9.067, 9.647, 22.218], [9.144, 1.66, 19.93], [9.075, 5.84, 23.749], [3.826, 2.983, 21.739], [2.05, 9.367, 20.0], [3.824, 5.51, 21.935], [1.923, 10.442, 17.946], [7.512, 6.738, 17.616], [7.329, 4.155, 18.076], [3.904, 9.509, 18.123], [9.059, 3.031, 23.703], [7.314, 2.981, 21.742], [2.07, 9.652, 22.212], [9.087, 9.372, 20.104], [0.318, 5.508, 21.934], [3.842, 8.029, 19.55], [3.825, 3.99, 17.969], [0.426, 2.643, 19.542], [9.006, 4.159, 20.089], [5.415, 1.651, 19.61], [7.322, 9.362, 18.158], [2.035, 5.429, 18.288], [1.961, 5.211, 16.281], [0.316, 8.233, 21.734], [7.324, 6.988, 23.327], [9.126, 5.342, 18.404], [7.326, 8.232, 21.737], [7.822, 7.989, 11.292], [9.192, 3.838, 11.722], [0.322, 5.23, 15.372], [7.238, 2.386, 15.743], [5.926, 5.71, 14.281], [4.037, 0.43, 13.236], [0.238, 4.032, 18.14], [0.288, 1.267, 18.043], [10.309, 10.262, 14.369], [3.504, 4.305, 15.648], [9.048, 5.497, 16.086], [1.932, 0.074, 14.12], [5.361, 4.882, 15.977], [4.893, 9.247, 15.06], [2.363, 6.049, 12.26], [0.416, 4.731, 13.499]]}, "structure_after_r2SCAN": {"cell_angstrom": [10.5, 10.5, 29.0], "elements": "O O O O O O Si Si Si O O O Si O Si Si Si Si O O O O O Si O O O Si O O Si O O O Si O O O Si O O Si O O O O O Si Si O Si O O O O O Si O O Si O Si O Si Si Si O O Si O O O O Hf Hf O Hf Hf O O Hf O O O Hf O O O O O O O Hf O Hf O O O O O Hf Hf O O O Hf Hf Hf O Hf O Hf O O O Hf O Hf O O O O O Hf O O O O O Hf O O Hf O Hf O O O Hf O O Hf Hf O Ba Ba Mg Ba Mg O O O O Mg O Mg O Ba O O", "tags": "1100110000001101000110000111010110110110110000010000101110000101010101111222211212222121212221212122212221121111211212122121111222121111111122121111111111111111", "positions_angstrom": [[2.475, 7.304, 19.358], [4.726, 5.064, 11.297], [2.245, 6.961, 6.035], [9.739, 0.756, 5.248], [0.831, 1.391, 11.132], [7.574, 9.83, 9.648], [4.377, 3.445, 6.816], [8.325, 4.834, 6.597], [2.793, 5.748, 6.964], [3.972, 4.904, 6.184], [1.731, 2.239, 8.887], [9.006, 8.667, 5.576], [8.519, 7.187, 15.548], [9.517, 8.499, 15.487], [6.05, 4.673, 8.825], [9.144, 0.568, 12.925], [5.438, 9.182, 6.653], [8.047, 7.608, 6.373], [8.058, 1.578, 7.019], [3.444, 1.716, 10.69], [4.057, 7.568, 10.622], [2.16, 9.079, 7.786], [0.265, 2.458, 6.825], [9.608, 6.411, 8.608], [4.755, 3.789, 8.377], [6.744, 4.03, 10.126], [7.614, 7.255, 14.247], [0.683, 10.24, 11.27], [3.973, 8.956, 5.978], [6.944, 4.618, 12.708], [6.451, 1.424, 6.897], [8.662, 2.045, 12.824], [3.33, 3.898, 13.628], [10.213, 9.863, 7.456], [2.152, 4.514, 12.75], [1.831, 3.75, 11.249], [1.187, 9.284, 5.378], [5.804, 6.302, 9.097], [4.566, 1.184, 11.737], [9.506, 5.06, 7.71], [9.3, 6.188, 10.148], [4.06, 6.458, 11.913], [5.422, 9.258, 8.296], [1.712, 4.614, 7.435], [3.032, 2.526, 6.703], [6.487, 8.022, 6.246], [5.645, 2.652, 6.185], [4.481, 7.165, 9.166], [9.346, 2.083, 6.159], [3.34, 6.514, 8.276], [2.411, 8.58, 6.25], [6.914, 4.845, 7.444], [8.132, 10.09, 13.807], [8.411, 7.38, 7.982], [0.704, 9.506, 9.86], [9.569, 10.177, 11.636], [1.997, 2.321, 10.495], [0.404, 7.352, 8.379], [8.251, 6.157, 5.66], [1.647, 2.975, 7.458], [6.047, 0.08, 6.093], [9.324, 10.008, 15.006], [5.942, 1.275, 8.43], [5.948, 4.01, 11.616], [10.173, 9.781, 5.835], [6.165, 10.437, 9.389], [8.738, 3.546, 5.675], [5.359, 0.08, 10.792], [0.667, 8.96, 8.4], [5.558, 2.485, 11.946], [1.706, 9.675, 12.291], [4.982, 7.082, 13.034], [0.661, 6.896, 17.697], [2.39, 4.819, 21.743], [9.388, 4.812, 21.749], [0.639, 0.677, 21.451], [0.644, 7.402, 22.844], [7.636, 8.429, 19.17], [5.912, 9.755, 19.646], [7.642, 5.928, 21.464], [9.394, 0.588, 18.04], [7.642, 0.678, 21.458], [5.893, 6.258, 23.275], [0.623, 3.399, 21.26], [4.14, 2.149, 22.844], [9.277, 7.24, 19.279], [2.389, 1.009, 23.261], [2.693, 2.027, 18.76], [5.887, 3.447, 23.228], [2.497, 10.645, 15.671], [2.399, 8.702, 23.207], [4.158, 8.651, 21.256], [0.635, 2.15, 22.843], [0.527, 9.655, 17.649], [4.149, 7.404, 22.843], [4.169, 7.024, 17.489], [9.394, 8.699, 23.221], [9.075, 0.671, 16.02], [2.395, 6.262, 23.267], [2.382, 3.449, 23.21], [5.894, 10.064, 21.739], [0.661, 8.349, 19.162], [9.39, 1.004, 23.269], [4.143, 0.678, 21.449], [5.899, 8.7, 23.219], [7.651, 3.215, 19.171], [6.044, 0.529, 17.864], [5.893, 4.813, 21.752], [5.719, 0.988, 16.005], [4.137, 3.296, 19.209], [2.346, 4.53, 19.542], [5.868, 5.724, 17.644], [5.885, 1.004, 23.267], [7.705, 1.832, 17.731], [6.022, 7.248, 19.086], [7.638, 2.15, 22.851], [5.884, 4.605, 19.54], [9.39, 10.063, 21.742], [9.436, 2.071, 19.47], [9.397, 6.257, 23.273], [4.148, 3.4, 21.262], [2.352, 9.79, 19.528], [4.146, 5.926, 21.459], [2.192, 10.832, 17.603], [7.736, 7.097, 17.017], [7.667, 4.552, 17.644], [4.211, 9.896, 17.68], [9.381, 3.447, 23.227], [7.636, 3.397, 21.266], [2.392, 10.068, 21.736], [9.385, 9.772, 19.646], [0.64, 5.925, 21.458], [4.192, 8.428, 19.101], [4.164, 4.388, 17.517], [0.688, 3.112, 19.04], [9.43, 4.546, 19.576], [5.712, 2.07, 19.151], [7.627, 9.755, 17.688], [2.436, 5.876, 17.822], [2.38, 5.613, 15.848], [0.638, 8.65, 21.258], [7.646, 7.404, 22.85], [9.437, 5.747, 17.905], [7.648, 8.648, 21.261], [7.882, 8.091, 11.433], [9.477, 4.052, 11.579], [0.661, 5.043, 15.364], [7.338, 2.704, 15.223], [6.27, 5.964, 13.968], [3.994, 0.593, 13.092], [0.504, 4.38, 17.46], [0.587, 1.67, 17.608], [10.438, 10.747, 13.976], [3.89, 4.546, 15.4], [9.436, 5.844, 15.69], [2.075, 0.279, 13.811], [5.743, 5.186, 15.622], [4.72, 9.378, 15.012], [2.542, 6.052, 12.25], [0.708, 4.526, 13.472]]}, "run_times": ["melt and quench of 2 cells with the learned potential PET-MAD, 64 runs (160 atoms): 2,010 to 4,848 s each on 4 vCPUs (AMD EPYC, Intel Xeon).", "r²SCAN relaxation, 128 runs (160 atoms): 110 to 1,041 s each on 16 vCPUs (AMD EPYC, Intel Xeon).", "HSE06 single point, 4 runs (160 atoms): 398 to 559 s each on 16 vCPUs (AMD EPYC)."]}